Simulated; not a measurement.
{"formula": "Li2PaNpN4", "space_group": "I-4m2", "property": "relaxed structure and formation energy", "method": {"name": "r²SCAN", "program": "dft", "known_error": "On compounds of Pa to Cm in our tests, with or without rVV10, it missed over 50 measured formation enthalpies by 0.07 to 0.08 eV per atom and 147 volumes by 2.2% on average."}, "notes": ["A learned potential took the relaxation's first steps, and DFT finished it. No distortion of lower symmetry was looked for, except any that an order of spins or orbitals brings, so the crystal may be unstable against one.", "The values with spin–orbit coupling rest on a further run, with no atom moved and the spins started along c. All the others leave it out. With Pa to Cm we haven't tested the coupling's effect on the formation energy against measurement, and it can differ much between functionals and between programs.", "The hull is built from a list of measured and predicted phases of these elements, in the same method. Most of those were relaxed by a learned potential and then loosely by DFT, which in a few left the potential's cell as it was.", "In our tests the cohesive energies of Th to Cm missed by up to 1 eV per atom.", "A label such as Li1 counts that element's sites, in the structure's order.", "The formation energy is relative to bcc Li, tetragonal Pa, α-Np and N₂ molecules.", "Our list of phases has no other structure of this formula, so none was compared.", "Few compounds of Pa have been made, so a missing competing phase is likelier than usual.", "A partly filled 5f shell has several states in r²SCAN, and a calculation can end in one that is up to 0.1 eV per atom above the lowest, with another gap and another ranking of the magnetic orders.", "The moments on neptunium are the spins alone, without the orbital moment, which opposes the spin and is usually as large or larger. The real moments on neptunium, and their order, may be quite different, or they may vanish.", "Protactinium and neptunium have no stable isotopes, so this crystal is radioactive.", "Its two gaps alone don't show whether spin–orbit coupling has inverted the bands.", "With spin–orbit coupling a gap in r²SCAN is usually too narrow, unless the bands are inverted, so it needn't be nearer the real one than the gap without.", "r²SCAN can choose the wrong magnetic order, or give one to a crystal that really has none."], "values": {"formation_energy_eV_per_atom": -1.423, "energy_above_hull_meV_per_atom": 18, "cohesive_energy_eV_per_atom": 5.55, "band_gap_eV": 0.76, "gap_is_direct": false, "least_direct_gap_eV": 0.8, "density_g_per_cm3": 8.28, "volume_Å3_per_atom": 13.48, "magnetic_order": "antiferromagnetic", "kind_of_order_is_decided_in_this_method": true, "net_moment_μB_per_formula_unit": 0.0, "formation_energy_with_spin_orbit_eV_per_atom": -1.454, "band_gap_with_spin_orbit_eV": 0.46, "dimensions_of_bonding": 3, "is_polar": false, "nearest_neighbours_Å": {"Li–N": 2.21, "Np–N": 2.21, "Pa–N": 2.23}, "neighbours": {"Li1": "4 N at 2.23 Å [LiN₄, with angles of 93 and 154°]", "Li2": "4 N at 2.21 Å [LiN₄, with angles of 92 and 158°]", "Pa": "6 N (4 at 2.23 and 2 at 2.43 Å), 8 Li (4 at 3.08 and 4 at 3.58 Å) and 4 Np at 3.58 Å", "Np": "6 N (4 at 2.21 and 2 at 2.35 Å), 8 Li (4 at 3.08 and 4 at 3.58 Å) and 4 Pa at 3.58 Å [NpN₆ octahedron, angles 79 to 101°]", "N1": "2 Li at 2.21 Å, 2 Np at 2.21 Å and 1 Pa at 2.43 Å", "N2": "2 Li at 2.23 Å, 2 Pa at 2.23 Å and 1 Np at 2.35 Å"}, "shortest_distances_of_other_pairs_Å": {"Li–Li": 3.58}, "lowest_mixture_of_other_formulas": [{"formula": "LiPaN2", "space_group": "I4_1/amd", "share_of_atoms": 0.5, "formation_energy_eV_per_atom": -1.607, "structure_is_by_analogy": true}, {"formula": "Li3NpN3", "space_group": "Pm-3m", "share_of_atoms": 0.292, "formation_energy_eV_per_atom": -1.077, "structure_is_by_analogy": true}, {"formula": "Np2N3", "space_group": "Ia-3", "share_of_atoms": 0.208, "formation_energy_eV_per_atom": -1.549, "structure_is_from": "the Materials Project"}], "energy_above_that_mixture_meV_per_atom": 18}, "structure": {"cell": {"a": 4.35, "c": 11.398}, "sites": [["Li", "2a", 0, 0, 0], ["Li", "2c", 0, 0.5, 0.25], ["Pa", "2b", 0, 0, 0.5], ["Np", "2d", 0, 0.5, 0.75], ["N", "4e", 0, 0, 0.2865], ["N", "4f", 0, 0.5, 0.5439]], "relaxed_in": "r²SCAN", "before_relaxation": {"source": "a calculated one from the Alexandria database", "space_group": "I-4m2", "cell": {"a": 4.378, "c": 11.292}, "sites": [["Li", "2a", 0, 0, 0], ["Li", "2c", 0, 0.5, 0.25], ["Pa", "2b", 0, 0, 0.5], ["Np", "2d", 0, 0.5, 0.75], ["N", "4e", 0, 0, 0.2887], ["N", "4f", 0, 0.5, 0.5468]]}}, "notes_on_the_results": {"notes": ["Through its 4 N, Li1 shares edges with 4 Pa, and corners with 4 Li (Li–N–Li 154°) and 4 Np. Through its 4 N, Li2 shares edges with 4 Np, and corners with 4 Li (Li–N–Li 158°) and 4 Pa. Through its 6 N, Pa shares edges with 4 Li and 4 Np, and corners with 4 Li and 4 Pa (Pa–N–Pa 154°). Through its 6 N, Np shares edges with 4 Li and 4 Pa, and corners with 4 Li and 4 Np (Np–N–Np 158°).", "Its gap is called direct or indirect in the zone of the magnetic cell, which is twice as large as the crystal's primitive cell and folds its bands. r²SCAN puts the filled 5f levels of neptunium too high and the empty ones too low, so the real gap may be much wider than r²SCAN's."]}, "run_times": {"relaxation_and_ground_state": ["The learned potential PET-OMat, first guess at the structure, which DFT may not use (8 atoms): 12 s on 4 vCPUs (AMD EPYC).", "r²SCAN single point, 6 runs: from 16 s (8 atoms, 288 k-points, light settings) to 1.9 min (8 atoms, 864 k-points, spin-polarised) on 4 vCPUs (Intel Xeon), summing to 5.8 min.", "r²SCAN single point, 7 runs (16 atoms, spin-polarised): from 24 s to 76 s (both of those: 144 k-points, light settings) on 16 vCPUs, summing to 6.0 min.", "r²SCAN relaxation, 3 runs (spin-polarised): from 64 s (8 atoms, 400 k-points, 8 steps) to 2.6 min (16 atoms, 108 k-points, 9 steps) on 16 vCPUs, summing to 4.9 min.", "r²SCAN single point with band energies, 3 runs (16 atoms, 200 k-points, spin-polarised): from 59 s (bands at 22 k-points) to 81 s (bands at 122 k-points) on 16 vCPUs (Intel Xeon), summing to 3.3 min.", "r²SCAN single point with band energies (16 atoms, 72 k-points, bands at 13 k-points, spin-polarised): 1.7 min on 4 vCPUs (Intel Xeon).", "r²SCAN+SOC single point with band energies, 2 runs (16 atoms, 72 k-points): 68 s (bands at 13 k-points) and 7.7 min (with a search for the band edges over many further k-points) on 16 vCPUs.", "Together these used 6.6 vCPU-hours."]}}